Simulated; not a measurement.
{"formula": "Mg2Zn3Ga4", "space_group": "Fmmm", "property": "electric field gradients and quadrupole couplings", "method": {"name": "r²SCAN", "program": "dft", "known_error": "In our tests on 74 crystals, 83 quadrupole couplings of various elements lay typically 10% from the measured ones, and within 25% four times in five, though small ones can be far off."}, "notes": ["The gradients are for atoms at rest. Vzz is the tensor's principal value of largest size. A coupling is the size of eQVzz/h, for the isotope's tabulated quadrupole moment Q (Stone, IAEA, INDC(NDS)-0833, 2021). A site's number counts its element's sites in the structure's order."], "caution": "Some of these results are doubtful; see the notes after them.", "structure": {"cell": {"a": 5.149, "b": 8.813, "c": 13.539}, "sites": [["Mg", "8i", 0, 0, 0.38], ["Zn", "4a", 0, 0, 0], ["Zn", "8e", 0.25, 0.25, 0], ["Ga", "16m", 0, 0.16, 0.1743]], "relaxed_in": "r²SCAN", "starting_structure": "a calculated one from the Alexandria database"}, "values": {"sites": {"Mg": {"Vzz_1e21_V_per_m2": 0.28, "asymmetry": 0.01, "isotope": "25Mg", "quadrupole_coupling_size_MHz": 1.33, "highest_NQR_line_MHz": 0.4}, "Zn1": {"Vzz_1e21_V_per_m2": 2.78, "asymmetry": 0.53, "isotope": "67Zn", "quadrupole_coupling_size_MHz": 8.2, "highest_NQR_line_MHz": 2.34}, "Zn2": {"Vzz_1e21_V_per_m2": 2.0, "asymmetry": 0.21, "isotope": "67Zn", "quadrupole_coupling_size_MHz": 5.89, "highest_NQR_line_MHz": 1.75}, "Ga": {"Vzz_1e21_V_per_m2": -2.76, "asymmetry": 0.75, "Vzz_axis": "towards a neighbouring Ga", "isotope": "69Ga", "quadrupole_coupling_size_MHz": 11.4, "highest_NQR_line_MHz": 6.2}}}, "ground_state": {"method": "r²SCAN", "program": "dft", "energy_above_hull_meV_per_atom": 83, "magnetic_order": "none"}, "notes_on_the_results": {"notes": ["By Löwdin's projections, Ga's p orbital along the axis of Vzz holds 0.87 electrons, and the two across it 0.84 each on average. These counts move charge from anions to cations, so they compare only between sites with like neighbours, and to about 0.03 electron. In our tests an imbalance of under 0.2 electron followed the gradient poorly.", "At Mg, Zn1 and Zn2, a coarser mesh of k-points may change the gradient by up to a quarter, or by 0.04 × 10²¹ V/m² where it is small."]}, "run_times": {"this_property": ["r²SCAN single point with electric field gradients, 2 runs (9 atoms): 16 s (1,536 k-points) and 25 s (2,592 k-points) on 16 vCPUs (AMD EPYC).", "r²SCAN single point (9 atoms, 576 k-points): 42 s on 4 vCPUs (Intel Xeon).", "Together these used 14 vCPU-minutes."]}}